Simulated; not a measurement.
{"formula": "Cd3(CO3)(SeO3)(OH)2", "space_group": "Pnma", "property": "electric field gradients and quadrupole couplings", "method": {"name": "r²SCAN+rVV10", "program": "dft", "known_error": "In our tests on 74 crystals, 83 quadrupole couplings of various elements lay typically 10% from the measured ones, and within 25% four times in five, though small ones can be far off."}, "notes": ["The gradients are for atoms at rest. Vzz is the tensor's principal value of largest size. A coupling is the size of eQVzz/h, for the isotope's tabulated quadrupole moment Q (Stone, IAEA, INDC(NDS)-0833, 2021). A site's number counts its element's sites in the structure's order.", "Our tests had no ²H. Where water or a CH₃, NH₃ or NH₄ group turns, a measured coupling is an average, and can be far smaller.", "The remaining notes are on the crystal's structure and ground state.", "The gap in r²SCAN+rVV10 is typically 20 to 30% too narrow, by our tests."], "caution": "Some of these results are doubtful; see the notes after them.", "values": {"sites": {"Cd1": {"Vzz_1e21_V_per_m2": -8.66, "asymmetry": 0.56}, "Cd2": {"Vzz_1e21_V_per_m2": 6.0, "asymmetry": 0.8}, "H": {"Vzz_1e21_V_per_m2": 4.36, "asymmetry": 0.01, "isotope": "2H", "quadrupole_coupling_size_MHz": 0.302, "highest_NQR_line_MHz": 0.227}, "C": {"Vzz_1e21_V_per_m2": 3.02, "asymmetry": 0.12}, "Se": {"Vzz_1e21_V_per_m2": -34.9, "asymmetry": 0.04}, "O1": {"Vzz_1e21_V_per_m2": 11.3, "asymmetry": 0.41, "Vzz_axis": "towards a neighbouring C", "isotope": "17O", "quadrupole_coupling_size_MHz": 6.98, "highest_NQR_line_MHz": 2.03}, "O2": {"Vzz_1e21_V_per_m2": 13.6, "asymmetry": 0.25, "Vzz_axis": "towards a neighbouring Se", "isotope": "17O", "quadrupole_coupling_size_MHz": 8.4, "highest_NQR_line_MHz": 2.49}, "O3": {"Vzz_1e21_V_per_m2": 13.2, "asymmetry": 0.1, "Vzz_axis": "towards a neighbouring Se", "isotope": "17O", "quadrupole_coupling_size_MHz": 8.17, "highest_NQR_line_MHz": 2.45}, "O4": {"Vzz_1e21_V_per_m2": -11.7, "asymmetry": 0.94, "Vzz_axis": "at 89° to its shortest bond (to C)", "isotope": "17O", "quadrupole_coupling_size_MHz": 7.26, "highest_NQR_line_MHz": 1.94}, "O5": {"Vzz_1e21_V_per_m2": 10.6, "asymmetry": 0.26, "Vzz_axis": "towards a neighbouring H", "isotope": "17O", "quadrupole_coupling_size_MHz": 6.54, "highest_NQR_line_MHz": 1.94}}}, "structure": {"cell": {"a": 6.519, "b": 10.455, "c": 10.305}, "sites": [["Cd", "4c", 0.2547, 0.25, 0.1237], ["Cd", "8d", 0.0288, 0.5456, 0.3323], ["H", "8d", 0.1391, 0.0087, 0.0927], ["C", "4c", 0.1253, 0.25, 0.8518], ["Se", "4c", 0.2498, 0.25, 0.4751], ["O", "4c", 0.0468, 0.25, 0.7367], ["O", "4c", 0.3828, 0.25, 0.3346], ["O", "8d", 0.0738, 0.1293, 0.4594], ["O", "8d", 0.1622, 0.1435, 0.9095], ["O", "8d", 0.2078, 0.0362, 0.1709]], "relaxed_in": "r²SCAN+rVV10", "starting_structure": "a measured one from the Crystallography Open Database"}, "ground_state": {"method": "r²SCAN+rVV10", "program": "dft", "energy_above_hull_meV_per_atom": 0, "magnetic_order": "none"}, "notes_on_the_results": {"notes": ["By Löwdin's projections, O2's p orbital along the axis of Vzz holds 1.43 electrons, and the two across it 1.81 each on average; O3's p orbital along the axis of Vzz holds 1.44 electrons, and the two across it 1.82 each on average; O4's p orbital along the axis of Vzz holds 1.84 electrons, and the two across it 1.56 each on average. These counts move charge from anions to cations, so they compare only between sites with like neighbours, and to about 0.03 electron. In our tests such counts followed large changes of a gradient, but not always those of about 10%.", "Where the asymmetry is near 1, Vzz's sign and axis say little."]}, "run_times": {"this_property": ["r²SCAN+rVV10 single point with electric field gradients (60 atoms, 54 k-points): 28 s on 16 vCPUs (AMD EPYC).", "r²SCAN+rVV10 single point (60 atoms, 54 k-points): 43 s on 16 vCPUs (AMD EPYC).", "Together these used 19 vCPU-minutes."]}}